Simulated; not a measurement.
{"material": "In₀.₁₈₇₅Al₀.₈₁₂₅N/In₀.₁₈₇₅Ga₀.₈₁₂₅N on GaN(0001)", "family": "junctions of wurtzite nitrides and oxides", "design": {"substrate": "GaN", "face": "0001", "first": "In0.1875Al0.8125N", "second": "In0.1875Ga0.8125N"}, "junction": "In₀.₁₈₇₅Al₀.₈₁₂₅N/In₀.₁₈₇₅Ga₀.₈₁₂₅N on GaN(0001)", "substrate": "GaN", "face": "0001", "method": "VASP 6.6.1, with our DFT code for larger cells. Each layer is strained to the substrate's lattice and relaxed in r²SCAN+rVV10. Its band edges are HSE06's, plus the shift that spin–orbit coupling gives the valence edge in r²SCAN. In the second layer, the runs without and with the coupling were repeated with a tighter solver, and the shift is from those. A superlattice of the two, relaxed in r²SCAN, lines them up. An alloy's conduction edge is the centre of its lowest unfolded valley. For both layers, our DFT code then relaxed the small cell and several random ones of 256 atoms in r²SCAN+rVV10, under the same strain, and calculated their levels in HSE06. The random cells' mean edges take the place of the small cell's. They are lined up with that cell by the mean potential at their atoms. The two programs' energies are matched at the small cell's highest filled and lowest empty levels, and our DFT code's unfolded weights are scaled to match VASP's in the small cell. The superlattice, the spin–orbit shift and the structures that are shown are the small cell's.", "check_against_measurements": {"summary": "Against ten measured wurtzite junctions, all with GaN or ZnO as one side, changes in the barrier for holes were worse than predicting none. That comes from ScAlN on GaN, which missed a second-hand value (Jin et al., 2020, as quoted by Lonergan et al., 2026) by 0.79 eV. Our DFT code gives the same barrier within 0.01, and the cause is unchecked. Scandium was left out of these rules after that was seen. The other nine missed by 0.07 on average, where their measured barriers average only 0.11 and none is over 0.25, so they miss the bar too. Of four barriers for electrons, two came out at about half the measured value, and one at over twice it. Larger barriers are unchecked, and the gaps weren't scored.", "properties": {"barrier for electrons": {"bar": "missed, with only four measured junctions against the six needed, which were 0.18 eV off on barriers that average 0.33", "least_change_taken_as_resolved": "0.35 eV"}, "barrier for holes": {"bar": "missed, with an error in a change of 0.25 eV, or 0.09 without one junction with scandium, where predicting no change has 0.17 and the bar is half of that", "least_change_taken_as_resolved": "0.35 eV"}}, "failed": {"barrier for holes, counting one junction with scandium, which was then left out of the family": "an error in a change of 0.25 eV, against a bar of 0.09 and 0.17 for predicting no change"}}, "limits": "The atoms are at rest and the interfaces abrupt. Each layer is taken as coherent and uniform, whether or not it could be grown so. This method's gaps are mostly too small, by up to about 0.3 eV in cubic III–V compounds, 0.5 in cubic II–VI ones and 0.9 in ZnO, so it can close a narrow gap that is really open. On this polar face the layers' polarisation gives them fields. The barriers are the steps at the interfaces, without those. In both layers, the small cell lines indium up in a chain, which tends to lift and split its top valence levels. That is why the edges are from larger cells. The splitting and the structures that are shown, the superlattice's too, have the chain, and aren't the random alloy's. The random cells' standard errors are only from the scatter between them, and their edges aren't known to have converged with their size. In the first layer, the highest level of some random cells is a tail state with little of Γ's weight, and their band itself lies lower. The line-up is the mean over two cuts of the alloy's cell, of which the first is shown. The check against measurements was made without the larger cells or the tighter solver, so it doesn't test those steps.", "definition": "A barrier is the step in energy that a carrier meets in passing from the first layer into the second, as the mean of the superlattice's two interfaces. For electrons it is the second layer's conduction edge less the first's, and for holes the first layer's valence edge less the second's.", "barriers_eV": {"HSE06": {"electrons": -0.836, "holes": -0.553}, "HSE06 with spin–orbit coupling": {"electrons": -0.836, "holes": -0.555}}, "alignment_as_calculated": "of type I, with both carriers in the second layer", "fields_along_0001_in_the_superlattices_layers_MV_per_cm": [4.9, -3.5], "first_layer": {"material": "In0.1875Al0.8125N", "cell": "one special quasirandom structure of 32 atoms, and 12 random cells of 256 for its edges", "unstrained_a_by_Vegards_law_A": 3.184, "mean_strain_in_plane_percent": -0.06, "strain_along_growth_axis_percent": 0.4, "mean_tensile_stress_in_plane_GPa": 0.3, "mean_bond_lengths_A": {"Al–N": 1.908, "In–N": 2.101}, "band_gap_eV": {"HSE06": 3.904, "HSE06 with spin–orbit coupling": 3.908}, "standard_errors_of_the_random_cells_mean_eV": {"valence_edge": 0.02, "conduction_edge": 0.005, "gap": 0.024}, "small_cells_HSE06_valleys_above_its_own_conduction_edge_eV": {"Γ": [0.0], "U": [1.66, 1.71, 1.66], "K": [2.11], "M": [2.46, 2.54, 2.46]}, "small_cells_r2SCAN_splitting_of_top_two_valence_bands_by_strain_and_its_low_symmetry_eV": 0.318, "small_cells_own_highest_level_above_the_valence_edge_eV": 0.244, "structure_before_relaxing": {"cell_A": [[6.364, 0.0, 0.0], [-3.182, 5.511, 0.0], [0.0, 0.0, 10.224]], "symbols": ["In", "N", "Al", "N", "Al", "N", "Al", "N", "Al", "N", "Al", "N", "Al", "N", "Al", "N", "In", "N", "Al", "N", "Al", "N", "Al", "N", "Al", "N", "In", "N", "Al", "N", "Al", "N"], "positions_A": [[0.0, 1.837, 1.278], [0.0, 1.837, 3.195], [1.591, 0.919, 3.834], [1.591, 0.919, 0.639], [0.0, 1.837, 6.39], [0.0, 1.837, 8.307], [1.591, 0.919, 8.946], [1.591, 0.919, 5.751], [-1.591, 4.593, 1.278], [-1.591, 4.593, 3.195], [0.0, 3.674, 3.834], [0.0, 3.674, 0.639], [-1.591, 4.593, 6.39], [-1.591, 4.593, 8.307], [0.0, 3.674, 8.946], [0.0, 3.674, 5.751], [3.182, 1.837, 1.278], [3.182, 1.837, 3.195], [4.773, 0.919, 3.834], [4.773, 0.919, 0.639], [3.182, 1.837, 6.39], [3.182, 1.837, 8.307], [4.773, 0.919, 8.946], [4.773, 0.919, 5.751], [1.591, 4.593, 1.278], [1.591, 4.593, 3.195], [3.182, 3.674, 3.834], [3.182, 3.674, 0.639], [1.591, 4.593, 6.39], [1.591, 4.593, 8.307], [3.182, 3.674, 8.946], [3.182, 3.674, 5.751]]}, "structure_after_relaxing": {"cell_A": [[6.364, 0.0, 0.0], [-3.182, 5.511, 0.0], [0.0, 0.0, 10.261]], "symbols": ["In", "N", "Al", "N", "Al", "N", "Al", "N", "Al", "N", "Al", "N", "Al", "N", "Al", "N", "In", "N", "Al", "N", "Al", "N", "Al", "N", "Al", "N", "In", "N", "Al", "N", "Al", "N"], "positions_A": [[-0.0, 1.834, 1.306], [-0.0, 1.836, 3.461], [1.603, 0.891, 3.937], [1.574, 0.777, 0.466], [-0.0, 1.843, 6.389], [-0.0, 1.852, 8.305], [1.583, 0.904, 8.876], [1.594, 0.895, 5.847], [-1.572, 4.61, 1.198], [-1.461, 4.681, 3.131], [0.0, 3.717, 3.866], [0.0, 3.8, 0.558], [-1.576, 4.587, 6.458], [-1.58, 4.581, 8.331], [0.0, 3.685, 8.922], [-0.0, 3.694, 5.791], [3.182, 1.816, 1.251], [3.182, 1.692, 3.383], [4.761, 0.891, 3.937], [4.79, 0.777, 0.466], [3.182, 1.82, 6.452], [3.182, 1.837, 8.354], [4.781, 0.904, 8.876], [4.77, 0.895, 5.847], [1.572, 4.61, 1.198], [1.461, 4.681, 3.131], [3.182, 3.719, 3.877], [3.182, 3.816, 0.589], [1.576, 4.587, 6.458], [1.58, 4.581, 8.331], [3.182, 3.694, 8.915], [3.182, 3.674, 6.004]]}}, "second_layer": {"material": "In0.1875Ga0.8125N", "cell": "one special quasirandom structure of 32 atoms, and 6 random cells of 256 for its edges", "unstrained_a_by_Vegards_law_A": 3.25, "mean_strain_in_plane_percent": -2.09, "strain_along_growth_axis_percent": 1.33, "mean_tensile_stress_in_plane_GPa": -8.6, "mean_bond_lengths_A": {"Ga–N": 1.942, "In–N": 2.092}, "band_gap_eV": {"HSE06": 2.515, "HSE06 with spin–orbit coupling": 2.517}, "standard_errors_of_the_random_cells_mean_eV": {"valence_edge": 0.007, "conduction_edge": 0.005, "gap": 0.012}, "small_cells_HSE06_valleys_above_its_own_conduction_edge_eV": {"Γ": [0.0], "U": [2.42, 2.39, 2.42], "K": [3.28], "M": [3.66, 3.71, 3.66]}, "small_cells_r2SCAN_splitting_of_top_two_valence_bands_by_strain_and_its_low_symmetry_eV": 0.085, "small_cells_own_highest_level_above_the_valence_edge_eV": 0.098, "structure_before_relaxing": {"cell_A": [[6.364, 0.0, 0.0], [-3.182, 5.511, 0.0], [0.0, 0.0, 10.697]], "symbols": ["In", "N", "Ga", "N", "Ga", "N", "Ga", "N", "Ga", "N", "Ga", "N", "Ga", "N", "Ga", "N", "In", "N", "Ga", "N", "Ga", "N", "Ga", "N", "Ga", "N", "In", "N", "Ga", "N", "Ga", "N"], "positions_A": [[0.0, 1.837, 1.337], [0.0, 1.837, 3.343], [1.591, 0.919, 4.011], [1.591, 0.919, 0.669], [0.0, 1.837, 6.686], [0.0, 1.837, 8.691], [1.591, 0.919, 9.36], [1.591, 0.919, 6.017], [-1.591, 4.593, 1.337], [-1.591, 4.593, 3.343], [0.0, 3.674, 4.011], [0.0, 3.674, 0.669], [-1.591, 4.593, 6.686], [-1.591, 4.593, 8.691], [0.0, 3.674, 9.36], [0.0, 3.674, 6.017], [3.182, 1.837, 1.337], [3.182, 1.837, 3.343], [4.773, 0.919, 4.011], [4.773, 0.919, 0.669], [3.182, 1.837, 6.686], [3.182, 1.837, 8.691], [4.773, 0.919, 9.36], [4.773, 0.919, 6.017], [1.591, 4.593, 1.337], [1.591, 4.593, 3.343], [3.182, 3.674, 4.011], [3.182, 3.674, 0.669], [1.591, 4.593, 6.686], [1.591, 4.593, 8.691], [3.182, 3.674, 9.36], [3.182, 3.674, 6.017]]}, "structure_after_relaxing": {"cell_A": [[6.364, 0.0, 0.0], [-3.182, 5.511, 0.0], [0.0, 0.0, 10.703]], "symbols": ["In", "N", "Ga", "N", "Ga", "N", "Ga", "N", "Ga", "N", "Ga", "N", "Ga", "N", "Ga", "N", "In", "N", "Ga", "N", "Ga", "N", "Ga", "N", "Ga", "N", "In", "N", "Ga", "N", "Ga", "N"], "positions_A": [[0.0, 1.831, 1.398], [0.0, 1.836, 3.53], [1.601, 0.894, 4.103], [1.576, 0.82, 0.508], [0.0, 1.843, 6.684], [0.0, 1.848, 8.648], [1.583, 0.909, 9.303], [1.594, 0.901, 6.061], [-1.578, 4.608, 1.277], [-1.497, 4.659, 3.253], [-0.0, 3.713, 4.037], [0.0, 3.76, 0.583], [-1.575, 4.587, 6.746], [-1.583, 4.582, 8.679], [-0.0, 3.677, 9.344], [-0.0, 3.688, 6.012], [3.182, 1.819, 1.348], [3.182, 1.734, 3.46], [4.763, 0.894, 4.103], [4.788, 0.82, 0.508], [3.182, 1.821, 6.741], [3.182, 1.839, 8.692], [4.781, 0.909, 9.303], [4.77, 0.901, 6.061], [1.578, 4.608, 1.277], [1.497, 4.659, 3.253], [3.182, 3.716, 4.077], [3.182, 3.776, 0.601], [1.575, 4.587, 6.746], [1.583, 4.582, 8.679], [3.182, 3.687, 9.339], [3.182, 3.674, 6.189]]}}, "superlattice_before_relaxing": {"cell_A": [[6.364, 0.0, 0.0], [-3.182, 5.511, 0.0], [0.0, 0.0, 31.445]], "symbols": ["In", "N", "Al", "N", "Al", "N", "Al", "N", "Al", "N", "Al", "N", "Al", "N", "Al", "N", "In", "N", "Al", "N", "Al", "N", "Al", "N", "Al", "N", "In", "N", "Al", "N", "Al", "N", "In", "N", "Al", "N", "Al", "N", "Al", "N", "In", "N", "Al", "N", "Al", "N", "In", "N", "In", "N", "Ga", "N", "Ga", "N", "Ga", "N", "Ga", "N", "Ga", "N", "Ga", "N", "Ga", "N", "In", "N", "Ga", "N", "Ga", "N", "Ga", "N", "Ga", "N", "In", "N", "Ga", "N", "Ga", "N", "In", "N", "Ga", "N", "Ga", "N", "Ga", "N", "In", "N", "Ga", "N", "Ga", "N", "In", "N"], "positions_A": [[-0.0, 1.834, 1.306], [-0.0, 1.836, 3.461], [1.603, 0.891, 3.937], [1.574, 0.777, 0.466], [0.0, 1.843, 6.389], [-0.0, 1.852, 8.305], [1.583, 0.904, 8.876], [1.594, 0.895, 5.847], [-1.572, 4.61, 1.198], [-1.461, 4.681, 3.131], [-0.0, 3.717, 3.866], [0.0, 3.8, 0.558], [-1.576, 4.587, 6.458], [-1.58, 4.581, 8.331], [0.0, 3.685, 8.922], [0.0, 3.694, 5.791], [3.182, 1.816, 1.251], [3.182, 1.692, 3.383], [4.761, 0.891, 3.937], [4.79, 0.777, 0.466], [3.182, 1.82, 6.452], [3.182, 1.837, 8.354], [4.781, 0.904, 8.876], [4.77, 0.895, 5.847], [1.572, 4.61, 1.198], [1.461, 4.681, 3.131], [3.182, 3.719, 3.877], [3.182, 3.816, 0.589], [1.576, 4.587, 6.458], [1.58, 4.581, 8.331], [3.182, 3.694, 8.915], [3.182, 3.674, 6.004], [-0.0, 1.834, 11.567], [-0.0, 1.836, 13.722], [1.603, 0.891, 14.198], [1.574, 0.777, 10.727], [-1.572, 4.61, 11.459], [-1.461, 4.681, 13.392], [-0.0, 3.717, 14.127], [0.0, 3.8, 10.818], [3.182, 1.816, 11.512], [3.182, 1.692, 13.644], [4.761, 0.891, 14.198], [4.79, 0.777, 10.727], [1.572, 4.61, 11.459], [1.461, 4.681, 13.392], [3.182, 3.719, 14.138], [3.182, 3.816, 10.85], [0.0, 1.831, 16.789], [0.0, 1.836, 18.921], [1.601, 0.894, 19.494], [1.576, 0.82, 15.899], [0.0, 1.843, 22.076], [0.0, 1.848, 24.039], [1.583, 0.909, 24.694], [1.594, 0.901, 21.452], [-1.578, 4.608, 16.668], [-1.497, 4.659, 18.644], [-0.0, 3.713, 19.428], [0.0, 3.76, 15.974], [-1.575, 4.587, 22.137], [-1.583, 4.582, 24.07], [-0.0, 3.677, 24.735], [0.0, 3.688, 21.403], [3.182, 1.819, 16.739], [3.182, 1.734, 18.851], [4.763, 0.894, 19.494], [4.788, 0.82, 15.899], [3.182, 1.821, 22.132], [3.182, 1.839, 24.084], [4.781, 0.909, 24.694], [4.77, 0.901, 21.452], [1.578, 4.608, 16.668], [1.497, 4.659, 18.644], [3.182, 3.716, 19.468], [3.182, 3.776, 15.992], [1.575, 4.587, 22.137], [1.583, 4.582, 24.07], [3.182, 3.687, 24.73], [3.182, 3.674, 21.58], [0.0, 1.831, 27.492], [0.0, 1.836, 29.624], [1.601, 0.894, 30.197], [1.576, 0.82, 26.602], [-1.578, 4.608, 27.371], [-1.497, 4.659, 29.347], [-0.0, 3.713, 30.131], [0.0, 3.76, 26.677], [3.182, 1.819, 27.441], [3.182, 1.734, 29.553], [4.763, 0.894, 30.197], [4.788, 0.82, 26.602], [1.578, 4.608, 27.371], [1.497, 4.659, 29.347], [3.182, 3.716, 30.171], [3.182, 3.776, 26.695]]}, "superlattice_after_relaxing": {"cell_A": [[6.364, 0.0, 0.0], [-3.182, 5.511, 0.0], [0.0, 0.0, 31.445]], "symbols": ["In", "N", "Al", "N", "Al", "N", "Al", "N", "Al", "N", "Al", "N", "Al", "N", "Al", "N", "In", "N", "Al", "N", "Al", "N", "Al", "N", "Al", "N", "In", "N", "Al", "N", "Al", "N", "In", "N", "Al", "N", "Al", "N", "Al", "N", "In", "N", "Al", "N", "Al", "N", "In", "N", "In", "N", "Ga", "N", "Ga", "N", "Ga", "N", "Ga", "N", "Ga", "N", "Ga", "N", "Ga", "N", "In", "N", "Ga", "N", "Ga", "N", "Ga", "N", "Ga", "N", "In", "N", "Ga", "N", "Ga", "N", "In", "N", "Ga", "N", "Ga", "N", "Ga", "N", "In", "N", "Ga", "N", "Ga", "N", "In", "N"], "positions_A": [[0.0, 1.835, 1.317], [-0.0, 1.839, 3.473], [1.602, 0.901, 3.98], [1.572, 0.737, 0.522], [-0.0, 1.847, 6.417], [-0.0, 1.858, 8.305], [1.586, 0.909, 8.867], [1.59, 0.904, 5.865], [-1.555, 4.603, 1.312], [-1.444, 4.689, 3.202], [-0.0, 3.712, 3.925], [-0.0, 3.818, 0.592], [-1.579, 4.592, 6.467], [-1.58, 4.589, 8.32], [-0.0, 3.695, 8.906], [-0.0, 3.693, 5.818], [3.182, 1.768, 1.318], [3.182, 1.693, 3.431], [4.762, 0.901, 3.98], [4.792, 0.737, 0.522], [3.182, 1.827, 6.463], [3.182, 1.845, 8.342], [4.778, 0.909, 8.867], [4.774, 0.904, 5.865], [1.555, 4.603, 1.312], [1.444, 4.689, 3.202], [3.182, 3.723, 3.896], [3.182, 3.811, 0.845], [1.579, 4.592, 6.467], [1.58, 4.589, 8.32], [3.182, 3.702, 8.899], [3.182, 3.68, 6.009], [0.0, 1.847, 11.515], [0.0, 1.847, 13.649], [1.596, 0.875, 14.094], [1.58, 0.784, 10.702], [-1.576, 4.611, 11.415], [-1.471, 4.664, 13.32], [-0.0, 3.728, 14.057], [-0.0, 3.811, 10.776], [3.182, 1.836, 11.483], [3.182, 1.71, 13.6], [4.768, 0.875, 14.094], [4.784, 0.784, 10.702], [1.576, 4.611, 11.415], [1.471, 4.664, 13.32], [3.182, 3.735, 14.142], [3.182, 3.825, 10.801], [0.0, 1.828, 16.769], [0.0, 1.828, 18.922], [1.597, 0.895, 19.523], [1.571, 0.763, 15.938], [0.0, 1.839, 22.087], [0.0, 1.849, 24.039], [1.586, 0.912, 24.667], [1.59, 0.903, 21.472], [-1.551, 4.591, 16.778], [-1.477, 4.655, 18.726], [0.0, 3.69, 19.48], [-0.0, 3.773, 15.966], [-1.579, 4.587, 22.128], [-1.584, 4.589, 24.055], [0.0, 3.683, 24.694], [0.0, 3.678, 21.437], [3.182, 1.743, 16.79], [3.182, 1.718, 18.898], [4.768, 0.895, 19.523], [4.794, 0.763, 15.938], [3.182, 1.823, 22.123], [3.182, 1.841, 24.071], [4.778, 0.912, 24.667], [4.774, 0.903, 21.472], [1.551, 4.591, 16.778], [1.477, 4.655, 18.726], [3.182, 3.705, 19.465], [3.182, 3.753, 16.269], [1.579, 4.587, 22.128], [1.584, 4.588, 24.055], [3.182, 3.69, 24.69], [3.182, 3.673, 21.582], [0.0, 1.853, 27.421], [0.0, 1.866, 29.553], [1.594, 0.889, 30.063], [1.581, 0.831, 26.573], [-1.58, 4.611, 27.303], [-1.504, 4.652, 29.263], [0.0, 3.741, 30.056], [-0.0, 3.776, 26.625], [3.182, 1.842, 27.391], [3.182, 1.773, 29.509], [4.77, 0.889, 30.063], [4.783, 0.831, 26.573], [1.58, 4.611, 27.303], [1.504, 4.652, 29.263], [3.182, 3.754, 30.142], [3.182, 3.787, 26.643]]}, "run_times": ["r²SCAN+rVV10 relaxation of the 32-atom cell in our DFT code, 2 runs (32 atoms): 11 to 26 s each on 16 vCPUs (AMD EPYC).", "HSE06 levels of the 32-atom cell in our DFT code, 2 runs (32 atoms): 21 to 38 s each on 16 vCPUs (AMD EPYC).", "r²SCAN+rVV10 relaxation of a random cell of 256 atoms in our DFT code, 18 runs (256 atoms): 112 to 418 s each on 32 vCPUs (AMD EPYC, Intel Xeon).", "HSE06 levels of a random cell of 256 atoms in our DFT code, 18 runs (256 atoms): 11 to 21 s each on one H200."]}